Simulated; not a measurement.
{"formula": "Te2SeO7", "space_group": "Pmn2_1", "property": "point defect", "of": {"defect": "interstitial Te"}, "method": {"name": "HSE06 supercell at one k-point, with the atoms held where r²SCAN+rVV10 left them after a search in PBEsol, and corrected for its size", "program": "VASP 6.6.1, with our DFT code for the band gap and the permittivities, and pydefect 0.10.1 for the correction"}, "notes": ["Charges from +4 to 0 were calculated, in a supercell of 80 atoms whose images lie 11.3 Å apart. There, at one mean-value k-point, away from Γ, VASP relaxed 19 defect structures with PBEsol, and then, with r²SCAN+rVV10, the best at each charge that the defect held. A relaxation stops, often at its first step in the second functional, once it is predicted to gain under 4 meV more in the first or 8 meV in the second, and that gain is counted. One that runs out of steps may have up to 50 meV left. The size correction (after Kumagai and Oba) uses a static permittivity of 12.2 to 15.3 by axis.", "Only its likeliest places were calculated, so a lower one may have been missed. Only the nearest neighbours are listed, so longer bonds may be left out.", "The remaining notes are on the crystal's structure and ground state.", "The gap in r²SCAN+rVV10 is typically 20 to 30% too narrow, by our tests."], "caution": "Some of these results are doubtful; see the notes after them.", "structure": {"cell": {"a": 8.577, "b": 7.371, "c": 4.768}, "sites": [["Te", "4b", 0.2062, 0.1709, 0], ["Se", "2a", 0, 0.4595, 0.4315], ["O", "2a", 0, 0.103, 0.1293], ["O", "2a", 0, 0.3027, 0.6792], ["O", "2a", 0, 0.6649, 0.5561], ["O", "4b", 0.1588, 0.431, 0.2363], ["O", "4b", 0.2147, 0.9165, 0.8469]], "relaxed_in": "r²SCAN+rVV10", "starting_structure": "a calculated one from the Open Quantum Materials Database"}, "values": {"host_band_gap_eV": 4.55, "stable_charges": null, "transition_levels": [{"charges": "+4/+2", "above_valence_band_eV": null, "below_conduction_band_eV": null}, {"charges": "+2/0", "above_valence_band_eV": null, "below_conduction_band_eV": null}]}, "ground_state": {"method": "r²SCAN+rVV10", "program": "our DFT code", "energy_above_hull_meV_per_atom": 37, "magnetic_order": "none"}, "notes_on_the_results": {"notes": ["VASP then ran HSE06 on four of the defect's structures and on the perfect cell, with the atoms held. Those are the states that were stable in r²SCAN or might become so, and the hybrid hasn't tested any other charge. The valence-band top is the perfect cell's highest level, moved by r²SCAN's step from its k-point to the true top, and the gap of 4.5 eV is HSE06's by our DFT code. These values leave out spin–orbit coupling, which narrows the ground state's gap by 0.04 eV.", "The study in r²SCAN has these doubts. At a charge of +4, but for the move of the valence-band top to HSE06's, holes are bound hardly more deeply than in the perfect crystal, if at all, and may lie on the host. So that charge isn't counted. Whether a charge more positive than +2 is stable isn't known, since that turns on an energy that this method can't give. The hybrid ran only on its structures, so a level beside a charge of +4 isn't settled here either.", "As the Fermi level rises through the gap, the defect's charge seems to go from +4 to +2, then 0. (+4/+2) isn't settled: at a charge of +3, the search for a trapped electron found only one that has at most a quarter of its orbital on any one atom, and whose depth this method can't give. Such a carrier can still be a small polaron that one atom shares with its neighbours. By r²SCAN or r²SCAN+rVV10, with the self-interaction taken out, most that we examined had over two thirds of their orbital on seven atoms. Whatever that state's energy, the charges +4 and +2 cross 1.10 eV above the valence-band top and 3.45 eV below the conduction-band bottom. The charge of +2 may not be stable at all, since the state at a charge of +3 may lie lower. (+2/0) isn't settled, and came out 2.33 eV above the valence-band top and 2.22 eV below the conduction-band bottom. It takes more than one electron at once (negative U), and there the charge +1 lies 0.22 eV higher. No negative state was found to be stable in the gap.", "Counting from the valence-band top, the study from r²SCAN+rVV10's energies, in the same gap, has (+4/+2) unsettled at 0.97 eV; (+2/+1) at 2.27 eV; (+1/0) at 2.36 eV. Not all of that study's levels are settled.", "At a charge of +4, it has 4 O at 1.92 to 2.14 Å. At a charge of +2, it has 4 O at 1.85 to 2.07 Å, and one O atom has moved 1.2 Å off its site. At a charge of 0, it has 2 O at 1.94 to 2.12 Å, and one O atom has moved 1.1 Å off its site.", "At a charge of +2, HSE06 leaves a force of 1.1 eV/Å, net of any in the perfect cell, on an atom, so that state might gain up to some tenths of an eV by relaxing.", "No run was made at a negative charge, since the search stops where PBEsol shows no level of the defect's own for more electrons, so such a state isn't ruled out. The search stops at a charge of +4, though the defect has more electrons to lose. So a level may be missing where the Fermi level is low.", "HSE06 often makes so wide a gap too narrow, by a few tenths of an eV or, in the widest, by over 2 eV, so levels may lie further from one edge or both than is given, and one just inside the true gap may be missed."], "on_the_method": {"known_error": "This sort of defect wasn't checked systematically, but donors' levels deeper than 0.1 eV were 0.3 eV from measured ones on average, and anion vacancies' 0.5 eV."}}, "run_times": {"this_property": ["Our DFT code, r²SCAN single point, 2 runs (20 atoms): 11 s (45 k-points) and 34 s (144 k-points) on 4 vCPUs (Intel Xeon).", "Our DFT code, r²SCAN single point with band energies, 2 runs (20 atoms, 45 k-points): 14 s (bands at 47 k-points) and 17 s (bands at 64 k-points) on 16 vCPUs (AMD EPYC).", "Our DFT code, r²SCAN single point with band energies, 2 runs (20 atoms): 16 s (72 k-points, bands at 4 k-points) and 23 s (45 k-points, bands at 10 k-points) on 4 vCPUs (AMD EPYC).", "Our DFT code, HSE06 single point with band energies (20 atoms, 24 k-points, bands at 4 k-points): 1.8 min on 16 vCPUs (AMD EPYC).", "Our DFT code, r²SCAN DFPT Γ-point phonons, permittivity and Born charges with their ground state (20 atoms, 45 k-points, further k-points of its own for the field's response): 56 s on 16 vCPUs (AMD EPYC).", "pydefect, finite-size charge corrections, 27 runs: 2 to 4 s each on 4 vCPUs, summing to 63 s.", "Its runs, timed or not, include those on the perfect crystal, and the semilocal search for the defect's structures."]}}